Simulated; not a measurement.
{"formula": "Zr2MnNi9", "space_group": "P4/mmm", "property": "electric field gradients and quadrupole couplings", "method": {"name": "r²SCAN", "program": "our DFT code", "known_error": "In our tests on 74 crystals, none a known magnet or with a U, 83 quadrupole couplings lay typically 10% from the measured ones, but small ones can be far off, and in four salts with nearly degenerate d orbitals Fe's Mössbauer splittings were mostly 1.6 to 3 times too large."}, "notes": ["The gradients are for atoms at rest. Vzz is the tensor's principal value of largest size. A coupling is the size of eQVzz/h, for the isotope's tabulated quadrupole moment Q (Stone, IAEA, INDC(NDS)-0833, 2021). A site's number counts its element's sites in the structure's order.", "The gradient at Ni1, Ni2, Ni3 and Ni4 is less sure than the known error says. In our repeats of gradients over 0.3 × 10²¹ V/m² that passed our other checks, our DFT code's and VASP's sizes differed by over a quarter at 17 of 48 sites of Ni and 12 of 44 of Ir, against 4% of all others.", "The gradients are those of the magnetic state, whose order, uneven filling of the orbitals or slight distortion can give a site a gradient or an asymmetry that the structure's symmetry forbids. Where it makes a site's atoms differ, the largest is given. An NQR line leaves out the hyperfine field of that order, which would split it.", "The remaining notes are on the crystal's structure and ground state.", "r²SCAN can give a metal moments that are too large, or that the real one lacks, and can choose the wrong order."], "caution": "Some of these results are doubtful; see the notes after them.", "values": {"sites": {"Zr": {"Vzz_1e21_V_per_m2": 0.23, "asymmetry": 0.0, "isotope": "91Zr", "quadrupole_coupling_size_MHz": 0.981, "highest_NQR_line_MHz": 0.294}, "Mn": {"Vzz_1e21_V_per_m2": -0.35, "asymmetry": 0.0, "Vzz_axis": "along c", "isotope": "55Mn", "quadrupole_coupling_size_MHz": 2.83, "highest_NQR_line_MHz": 0.848}, "Ni1": {"Vzz_1e21_V_per_m2": 3.13, "asymmetry": 0.0, "isotope": "61Ni", "quadrupole_coupling_size_MHz": 12.2, "highest_NQR_line_MHz": 6.12}, "Ni2": {"Vzz_1e21_V_per_m2": -3.25, "asymmetry": 0.28, "isotope": "61Ni", "quadrupole_coupling_size_MHz": 12.7, "highest_NQR_line_MHz": 6.44}, "Ni3": {"Vzz_1e21_V_per_m2": -4.19, "asymmetry": 0.0, "isotope": "61Ni", "quadrupole_coupling_size_MHz": 16.4, "highest_NQR_line_MHz": 8.21}, "Ni4": {"Vzz_1e21_V_per_m2": -0.63, "asymmetry": 0.84, "isotope": "61Ni", "quadrupole_coupling_size_MHz": 2.46, "highest_NQR_line_MHz": 1.37}}}, "structure": {"cell": {"a": 3.678, "c": 10.926}, "sites": [["Zr", "2g", 0, 0, 0.3267], ["Mn", "1a", 0, 0, 0], ["Ni", "1c", 0.5, 0.5, 0], ["Ni", "2e", 0, 0.5, 0.5], ["Ni", "2h", 0.5, 0.5, 0.3301], ["Ni", "4i", 0, 0.5, 0.1564]], "relaxed_in": "r²SCAN", "starting_structure": "a calculated one from the Alexandria database"}, "ground_state": {"method": "r²SCAN", "program": "our DFT code", "energy_above_hull_meV_per_atom": 43, "magnetic_order": "ferromagnetic", "kind_of_order_is_decided_in_this_method": false}, "notes_on_the_results": {"notes": ["By Löwdin's projections, Mn's d orbitals hold 5.65 electrons, and dxy + dx²−y² − (dxz + dyz)/2 − dz² is −0.01, with z along the axis of Vzz. These counts move charge from anions to cations, so they compare only between sites with like neighbours, and to about 0.03 electron. A positive imbalance makes Vzz more positive, but uneven p orbitals, which aren't counted, often outweigh it.", "At Zr, Ni1, Ni2, Ni3 and Ni4, a coarser mesh of k-points may change the gradient by up to a quarter, or by 0.04 × 10²¹ V/m² where it is small.", "Where the asymmetry is near 1, Vzz's sign and axis say little.", "The remaining notes are on the crystal's structure and ground state.", "The magnetic order is undecided, since the lowest states are too close to rank with confidence."]}, "run_times": {"this_property": ["Our DFT code, r²SCAN single point with electric field gradients, 2 runs (12 atoms, spin-polarised): 36 s (588 k-points) and 79 s (1,152 k-points) on 16 vCPUs (AMD EPYC).", "Our DFT code, r²SCAN single point (12 atoms, 784 k-points, spin-polarised): 61 s on 16 vCPUs (AMD EPYC).", "Together these used 47 vCPU-minutes."]}}